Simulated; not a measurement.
{"formula": "Ba4Ga6O12S", "space_group": "I-43m", "property": "large polarons", "method": {"name": "r²SCAN, by Fröhlich's model and Feynman's solution of it, from the band masses, the Born charges and the vibrations at Γ", "program": "dft", "known_error": "In our tests on six simple semiconductors and halides, the electrons' coupling lay within 20% of the value that follows from measurements in five (listed by Devreese, arXiv:cond-mat/0004497) and was half of it in CuCl (whose measured phonon we took from memory), and holes, edges of d or f bands and compounds of Pb, Bi or Po weren't tested."}, "notes": ["Masses are in electron masses, at the polar phonons' energy from each band edge, and α is the Fröhlich coupling. The model leaves out short-range forces, which can trap a carrier whatever its α.", "The remaining notes are on the crystal's structure and ground state.", "The gap in r²SCAN is typically 20 to 30% too narrow, by our tests."], "values": {"electron_frohlich_coupling": 3.31, "electron_polaron_binding_meV": 120, "electron_polaron_mass_m_e": 0.85, "hole_frohlich_coupling": null, "hole_polaron_binding_meV": null, "hole_polaron_mass_m_e": null, "mean_longitudinal_polar_phonon_meV": 35}, "structure": {"cell": {"a": 9.729}, "sites": [["Ba", "8c", 0.1849, 0.1849, 0.1849], ["Ga", "12d", 0.25, 0.5, 0], ["O", "24g", 0.1577, 0.1577, 0.4543], ["S", "2a", 0, 0, 0]], "relaxed_in": "r²SCAN", "starting_structure": "a calculated one from the Open Quantum Materials Database"}, "ground_state": {"method": "r²SCAN", "program": "dft", "energy_above_hull_meV_per_atom": 40, "magnetic_order": "none"}, "notes_on_the_results": {"notes": ["ε∞ is 3.03 and ε₀ is 10.7, and 1/ε∞ − 1/ε₀, as a mean over directions, is 0.237. The longitudinal polar modes that screen most lie between 9 and 96 meV. One mean stands for them only roughly.", "Electrons, at Γ: the conductivity mass is 0.42, and α uses ⟨√m⟩² = 0.42. Summed over the polar modes, α is 3.31, and with a mean phonon of 35 meV the length √(ħ/2mω) is 16.3 Å. The polaron is bound by 120 meV, and its mass is 0.85.", "Holes, at N: their bands are flat in some direction, so they have no mass, and the model doesn't apply."]}, "run_times": {"this_property": ["r²SCAN DFPT Γ-point phonons, permittivity and Born charges with their ground state (23 atoms, 32 k-points, further k-points of its own for the field's response): 54 s on 16 vCPUs (AMD EPYC).", "r²SCAN single point with band energies, 2 runs (23 atoms, 3×3×3 k-mesh, bands at 49 k-points): 21 to 22 s each on 16 vCPUs (AMD EPYC).", "Together these used 26 vCPU-minutes."]}}